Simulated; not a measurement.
{"formula": "Y7IrBr12", "space_group": "R-3", "property": "relaxed structure and formation energy", "method": {"name": "r²SCAN+rVV10", "program": "dft"}, "notes": ["A learned potential took the relaxation's first steps, and DFT finished it. No distortion of lower symmetry was looked for, except any that an order of spins or orbitals brings, so the crystal may be unstable against one.", "The values with spin–orbit coupling rest on a further run, with no atom moved. All the others leave it out.", "The hull is built from a list of measured and predicted phases of these elements, in the same method. Most of those were relaxed by a learned potential and then loosely by DFT, which in a few left the potential's cell as it was.", "In our tests the cohesive energies of 22 transition metals missed by 0.4 eV per atom on average, and a compound carries its elements' errors in proportion.", "A label such as Y1 counts that element's sites, in the structure's order.", "The formation energy is relative to hcp Y (ferromagnetic in r²SCAN+rVV10, unlike the real metal; the moments lower that metal by about 40 meV per Y atom), fcc Ir and solid Br₂.", "Our list of phases has no other structure of this formula, so none was compared.", "Its two gaps alone don't show whether spin–orbit coupling has inverted the bands."], "caution": "Some of these results are doubtful; see the notes after them.", "values": {"formation_energy_eV_per_atom": -1.874, "energy_above_hull_meV_per_atom": 3, "cohesive_energy_eV_per_atom": 4.66, "band_gap_eV": 0.26, "gap_is_direct": false, "least_direct_gap_eV": 0.28, "density_g_per_cm3": 4.73, "volume_Å3_per_atom": 31.12, "magnetic_order": "none", "formation_energy_with_spin_orbit_eV_per_atom": -1.871, "band_gap_with_spin_orbit_eV": 0.17, "least_direct_gap_with_spin_orbit_eV": 0.25, "dimensions_of_bonding": 3, "is_polar": false, "nearest_neighbours_Å": {"Y–Ir": 2.66, "Y–Br": 2.81}, "neighbours": {"Y1": "6 Br at 2.81 Å [YBr₆ octahedron]", "Y2": "1 Ir at 2.66 Å and 5 Br at 2.91 to 3.01 Å", "Ir": "6 Y at 2.66 Å [octahedron]", "Br1": "3 Y (1 at 2.91, 1 at 2.93 and 1 at 2.99 Å)", "Br2": "3 Y (1 at 2.81, 1 at 2.99 and 1 at 3.01 Å)"}, "shortest_distances_of_other_pairs_Å": {"Y–Y": 3.72}, "lowest_mixture_of_other_formulas": [{"formula": "Y6IrBr10", "space_group": "P-1", "share_of_atoms": 0.85, "formation_energy_eV_per_atom": -1.866, "structure_is_by_analogy": true}, {"formula": "YBr2", "space_group": "P6_3/mmc", "share_of_atoms": 0.15, "formation_energy_eV_per_atom": -1.941, "structure_is_by_analogy": true}], "energy_above_that_mixture_meV_per_atom": 3}, "structure": {"cell": {"a": 14.585, "c": 10.135}, "sites": [["Y", "3a", 0, 0, 0], ["Y", "18f", 0.0448, 0.1675, 0.3516], ["Ir", "3b", 0, 0, 0.5], ["Br", "18f", 0.018, 0.5871, 0.1596], ["Br", "18f", 0.0485, 0.1776, 0.8429]], "relaxed_in": "r²SCAN+rVV10", "before_relaxation": {"source": "a guess, made by putting other elements into a known structure and scaling its cell", "space_group": "R-3", "cell": {"a": 14.613, "c": 10.423}, "sites": [["Y", "3a", 0, 0, 0], ["Y", "18f", 0.0381, 0.1661, 0.3549], ["Ir", "3b", 0, 0, 0.5], ["Br", "18f", 0.0231, 0.5848, 0.1531], ["Br", "18f", 0.0407, 0.1669, 0.8346]]}}, "notes_on_the_results": {"notes": ["With a gap as narrow as this crystal's, r²SCAN+rVV10 can put the wrong valley lowest, as it does in Ge.", "Through its 6 Br, Y1 shares edges with 6 Y. Through its 5 Br, Y2 shares edges with 2 Y, and corners with 6 Y (Y–Br–Y 79 to 174°). That count leaves out Ir.", "No moments survive from a start with parallel spins.", "The band gap is indirect, from a point near k = (0.35, 0, 0.21) to the zone-boundary point k = (0.5, 0, 0.5). At their nearest, the two edges' k-points lie 0.19 Å⁻¹ apart. The least direct gap lies at the zone-boundary point k = (0.5, 0, 0.5). Here k is in the reciprocal axes of the conventional cell.", "In r²SCAN+rVV10, a gap as narrow as this crystal's is often half the real one, or less."], "on_the_method": {"known_error": "On compounds with a large volume per atom in our tests, it missed measured formation enthalpies by 0.06 eV per atom and volumes by 1.7% on average. Its competing phases and elements may have used any of our builds. Put on one zero, their energies agreed within 0.13 meV per atom in nine of ten, but about one magnetic run in fifty ended in another state."}}, "run_times": {"relaxation_and_ground_state": ["The learned potential PET-MAD, first guess at the structure, which DFT may not use (20 atoms): 15 s on 4 vCPUs (AMD EPYC).", "r²SCAN+rVV10 single point, 3 runs (20 atoms): from 9 s (3×3×3 k-mesh, spin-polarised) to 18 s (4×4×4 k-mesh) on 16 vCPUs (Intel Xeon), summing to 39 s.", "r²SCAN+rVV10 single point, 2 runs (20 atoms, 3×3×3 k-mesh): 20 s (light settings) and 26 s on 4 vCPUs (Intel Xeon).", "r²SCAN+rVV10 relaxation (20 atoms, 28 k-points, 5 steps): 12 s on 16 vCPUs (Intel Xeon).", "r²SCAN+rVV10 single point with band energies, 3 runs (20 atoms, 54 k-points): from 14 s (bands at 19 k-points) to 22 s (bands at 36 k-points) on 16 vCPUs (Intel Xeon), summing to 56 s.", "r²SCAN+rVV10+SOC single point with band energies, 2 runs (20 atoms, 3×3×3 k-mesh): 25 s (bands at 10 k-points) and 37 s (with a search for the band edges over many further k-points) on 16 vCPUs (Intel Xeon).", "Together these used 49 vCPU-minutes."]}}